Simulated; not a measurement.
{"formula": "Bi3SbTe6", "space_group": "R-3m", "property": "Seebeck coefficient against doping and temperature", "of": {"carriers": "electrons"}, "method": {"name": "Boltzmann equation at a constant relaxation time, on HSE06's bands with spin–orbit coupling, as our own script fitted them to its levels and r²SCAN's", "program": "The DFT code and BoltzTraP2 26.3.1", "known_error": "In our tests on five undoped semimetals at 300 K, it had the wrong sign in two, and missed the measured coefficients by 8 to 79 μV/K, while it gave another, Fe₂VAl, a false gap of about 1 eV. In later tests with the DFT code on ScAs and WSi₂, whose bands overlap by over 1 eV, it had the right signs, and missed their small coefficients by up to 7 μV/K. In our tests on 16 doped crystals with gaps under 1 eV in r²SCAN, it missed 66 measured coefficients by 20 μV/K in the median, and nine in ten by under 70. Our checks add no k-points between the lines that a note describes, so a value can occasionally be off by several times what they show, above all where many bands cross near an edge, as in a supercell."}, "notes": ["Each mass is that of one parabolic band with as many electrons and the same conductivity or Seebeck coefficient. Those are of the electrons alone, and count the undoped crystal's own among them.", "The values without an axis are for grains of all orientations side by side.", "While one sign of carrier conducts, the coefficient depends on how the relaxation time changes with energy, and not on its length. The second set of values has scattering in proportion to the density of states, which in doped crystals missed measurements by more, nearly always falling short, and sometimes had the wrong sign.", "Doping only moves the Fermi level in the static crystal's bands, which is crude at 10²¹ per cm³. Phonon drag and polarons are left out, and whether the crystal can be so doped or so heated isn't calculated.", "The remaining notes are on the crystal's structure and ground state.", "The ground state's band edges weren't searched for again with spin–orbit coupling, so its gap with that may be too wide. The ground state's two gaps alone don't show whether spin–orbit coupling has inverted the bands.", "Without spin–orbit coupling, the gap in r²SCAN+rVV10 of a compound of Pb, Bi or Po can be far wider than the real one, as it is in PbTe and Bi₂Te₃.", "With spin–orbit coupling a gap in r²SCAN+rVV10 is usually too narrow, unless the bands are inverted, so it needn't be nearer the real one than the gap without."], "caution": "Some of these results are doubtful; see the notes after them.", "values": {"net_doping_per_cm3": [1e+18, 1e+19, 1e+20, 1e+21], "seebeck_coefficient_microvolt_per_K": {"300 K": [-105, -192, -48, null], "600 K": [15, -73, -88, null], "900 K": [8, -19, -105, null]}, "seebeck_coefficient_with_scattering_by_density_of_states_microvolt_per_K": {"300 K": [-165, -137, -36, null], "600 K": [-112, -137, -64, null], "900 K": [-108, -112, -79, null]}, "seebeck_coefficient_by_axis_microvolt_per_K": {"a": {"300 K": [-130, -194, -46, null], "600 K": [-11, -92, -87, null], "900 K": [-15, -39, -105, null]}, "c": {"300 K": [163, -132, -79, null], "600 K": [238, 154, -121, null], "900 K": [195, 168, -106, null]}}, "conductivity_over_relaxation_time_1e18_per_ohm_m_s": {"300 K": [0.33, 1.5, 13, null], "600 K": [2.5, 2.8, 12, null], "900 K": [6.1, 6.2, 12, null]}, "conductivity_over_relaxation_time_by_axis_1e18_per_ohm_m_s": {"a": {"300 K": [0.45, 2.2, 18, null], "600 K": [3.4, 3.9, 17, null], "900 K": [8.1, 8.4, 16, null]}, "c": {"300 K": [0.084, 0.2, 1.6, null], "600 K": [0.78, 0.63, 1.7, null], "900 K": [2.0, 1.8, 2.1, null]}}, "undoped_seebeck_coefficient_microvolt_per_K": {"300 K": 66, "600 K": 26, "900 K": 11}, "undoped_seebeck_coefficient_with_scattering_by_density_of_states_microvolt_per_K": {"300 K": -81, "600 K": -108, "900 K": -107}, "undoped_seebeck_coefficient_by_axis_microvolt_per_K": {"a": {"300 K": 36, "600 K": 0, "900 K": -12}, "c": {"300 K": 296, "600 K": 244, "900 K": 197}}, "undoped_conductivity_over_relaxation_time_1e18_per_ohm_m_s": {"300 K": 0.3, "600 K": 2.5, "900 K": 6.1}, "undoped_conductivity_over_relaxation_time_by_axis_1e18_per_ohm_m_s": {"a": {"300 K": 0.4, "600 K": 3.4, "900 K": 8.1}, "c": {"300 K": 0.1, "600 K": 0.8, "900 K": 2.0}}, "undoped_carriers_of_each_sign_per_cm3": {"300 K": 8.9e+17, "600 K": 1e+19, "900 K": 3e+19}, "fermi_level_above_the_conduction_band_bottom_eV": {"300 K": [-0.03, 0.03, 0.17, null], "600 K": [-0.02, 0.0, 0.16, null], "900 K": [0.0, 0.02, 0.15, null]}, "conductivity_mass_in_electron_masses": {"300 K": [0.18, 0.19, 0.23, null], "600 K": [0.21, 0.21, 0.24, null], "900 K": [0.24, 0.24, 0.26, null]}, "seebeck_mass_in_electron_masses": {"300 K": [0.42, 0.44, 0.35, null], "600 K": [0.4, 0.4, 0.34, null], "900 K": [0.38, 0.38, 0.36, null]}, "highest_power_factor_over_relaxation_time_1e10_W_per_m_K2_s": {"300 K": 6.3, "600 K": 13, "900 K": 27}, "doping_at_that_power_factor_per_cm3": {"300 K": 2e+19, "600 K": 6e+20, "900 K": 7e+20}, "seebeck_coefficient_at_that_power_factor_microvolt_per_K": {"300 K": -141, "600 K": -56, "900 K": -77}, "with_a_coefficient_of_at_least_100_microvolt_per_K": {"highest_power_factor_over_relaxation_time_1e10_W_per_m_K2_s": {"600 K": 11, "900 K": 14}, "doping_at_that_power_factor_per_cm3": {"600 K": 6e+19, "900 K": 1e+20}, "seebeck_coefficient_at_that_power_factor_microvolt_per_K": {"600 K": -119, "900 K": -100}}, "gap_of_these_bands_eV": 0.12}, "structure": {"cell": {"a": 8.737, "c": 31.327}, "sites": [["Bi", "18h", 0.1659, 0.8341, 0.7316], ["Sb", "6c", 0, 0, 0.3972], ["Te", "3a", 0, 0, 0], ["Te", "6c", 0, 0, 0.2126], ["Te", "9e", 0.5, 0, 0], ["Te", "18h", 0.162, 0.838, 0.5481]], "relaxed_in": "r²SCAN+rVV10", "starting_structure": "an ordered model of a disordered alloy, made by putting other elements into a structure from the Materials Project or the Crystallography Open Database and relaxing it with the learned potential PET-OMat"}, "ground_state": {"method": "r²SCAN+rVV10", "program": "dft", "energy_above_hull_meV_per_atom": 0, "magnetic_order": "none"}, "notes_on_the_results": {"notes": ["The bands are r²SCAN's, corrected by a fit to HSE06's own levels at 34 k-points. Near the edges the fit misses a point that is left out of it by about 3 meV, on average.", "The bands have a gap of 0.12 eV, against a gap of 0.09 eV in r²SCAN with spin–orbit coupling. A narrow gap or an overlap can change much with the method, and these results with it. HSE06 was made self-consistent on a thin k-mesh, which can widen a narrow gap by about 0.05 eV.", "Within 0.3 eV of their bottom, the conduction bands have minima at a point near k = (0, 0, 0.69) (2 valleys). Here k is in the reciprocal axes of the conventional cell. Valleys with a barrier of under 15 meV between them count as one. Where two bands cross, the interpolation can make the crossing look like a valley.", "The sums count the calculated bands' states within 1.2 eV of the band edges, with BoltzTraP2's limit on the Fermi function's argument (fd._FD_XMAX) set to 60. For the second set, our script finds the mean squared velocity at each energy in bins of 0.005 meV, on up to eight randomly shifted k-meshes.", "BoltzTraP2 interpolated the bands from 917 k-points that symmetry leaves distinct, and misses further points near the edges by about 1 meV. The crystal's lattice planes lie up to 10.4 Å apart, so each k-point near a band edge was put on a line of 12 across the zone, at right angles to those planes. As a check, the sums were repeated with lines of half as many, and with a Fourier series that is smoother from one line to the next, and on a coarser mesh of the interpolated bands, each time with other random shifts. That changes the given tables of Seebeck coefficients and conductivities by 1% or less, with a coefficient's size taken as at least 86 μV/K and at most 500.", "The undoped crystal's own electrons and holes change the coefficient by 10 μV/K or more up to 10¹⁸ per cm³ at 300 K, up to 10¹⁹ at 600 K and up to 10²⁰ at 900 K, and the second set's often at heavier doping and lower temperature too. Those values, of which some even have their sign reversed, hang on the gap, and on giving electrons and holes the same relaxation time.", "The undoped values hang on the gap, and the coefficient above all on the assumption that electrons and holes have the same relaxation time. At 300, 600 and 900 K the two sets disagree even in its sign, so the bands alone don't settle it.", "A null Seebeck coefficient at one doping is where the Fermi level would lie over 0.5 eV beyond the gap, which wasn't calculated.", "The highest power factor is sought among the dopings of 10¹⁷ to 10²¹ per cm³ that give the coefficient the carriers' own sign, and leave the Fermi level within 0.5 eV of the gap. At 600 and 900 K it is still rising at one of those limits. At 600 and 900 K its coefficient is under 100 μV/K in size, so the carriers' own conduction of heat would leave a poor thermoelectric."]}, "run_times": {"this_property": ["r²SCAN single point (20 atoms, 16 k-points): 9 s on 4 vCPUs (AMD EPYC).", "r²SCAN single point (20 atoms, 108 k-points): 12 s on 16 vCPUs (AMD EPYC).", "r²SCAN single point with band energies, 2 runs (20 atoms, 36 k-points): 12 s (bands at 14 k-points) and 15 s (bands at 39 k-points) on 16 vCPUs (AMD EPYC).", "r²SCAN+SOC single point with band energies, 24 runs (20 atoms, 36 k-points): from 22 s (bands at 4 k-points) to 9.8 min (bands at 48 k-points) on 16 vCPUs, summing to 61 min.", "Gaussian-process model of a hybrid's correction to the bands, 3 runs: 1 to 2 s each on 4 vCPUs (AMD EPYC), summing to 5 s.", "HSE06+SOC single point with band energies, 5 runs (20 atoms, 2×2×2 k-mesh, bands at 6 k-points, light settings): 2.7 to 3.9 min each on 32 vCPUs (AMD EPYC), summing to 17 min.", "BoltzTraP2, band interpolation and Boltzmann transport, 4 runs (20 atoms, 15 bands): from 19 s to 45 s (both of those: 917 irreducible k-points) on 4 vCPUs (AMD EPYC), summing to 2.2 min.", "BoltzTraP2, band interpolation and search for valleys (20 atoms, 15 bands, 259 irreducible k-points): 7 s on 4 vCPUs (AMD EPYC).", "Together these used 26 vCPU-hours."]}}